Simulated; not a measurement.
{"formula": "BaGe2P2", "space_group": "P4_2mc", "property": "point defect", "of": {"defect": "S on P's site"}, "method": {"name": "HSE06 supercell at one k-point, with the atoms held where r²SCAN left them after a search in PBEsol, and corrected for its size", "program": "VASP 6.6.1, with our DFT code for the band gap and the permittivities, and pydefect 0.10.1 for the correction", "known_error": "Twenty donors' levels were 0.13 eV from measured ones on average, but the eight deeper than 0.1 eV were 0.3 off and the worst 1.2."}, "notes": ["Charges from +3 to −1 were calculated, in a supercell of 60 atoms whose images lie 10.8 Å apart. There, at one mean-value k-point, away from Γ, VASP relaxed twelve defect structures with PBEsol, and then, with r²SCAN, the best at each charge that the defect held. A relaxation stops, often at its first step in the second functional, once it is predicted to gain under 4 meV more in the first or 8 meV in the second, and that gain is counted. One that runs out of steps may have up to 50 meV left. The size correction (after Kumagai and Oba) uses a static permittivity of 16.9 to 19.1 by axis.", "Only the nearest neighbours are listed, so longer bonds may be left out.", "A shallow level's depth isn't the hybrid's own, since the model takes its mass and permittivity from the study in r²SCAN."], "caution": "Some of these results are doubtful; see the notes after them.", "values": {"host_band_gap_eV": 1.25, "stable_charges": [1, 0], "transition_levels": [{"charges": "+1/0", "above_valence_band_eV": 1.24, "below_conduction_band_eV": 0.01, "kind": "shallow donor"}]}, "structure": {"cell": {"a": 7.66, "c": 8.54}, "sites": [["Ba", "2a", 0, 0, 0], ["Ba", "2c", 0, 0.5, 0.0287], ["Ge", "4e", 0.1666, 0.5, 0.6174], ["Ge", "4e", 0.3321, 0.5, 0.369], ["P", "8f", 0.2349, 0.2503, 0.7588]], "relaxed_in": "r²SCAN", "starting_structure": "a measured one from the Crystallography Open Database"}, "ground_state": {"method": "r²SCAN", "program": "our DFT code", "energy_above_hull_meV_per_atom": 0, "magnetic_order": "none"}, "notes_on_the_results": {"notes": ["VASP then ran HSE06 on two of the defect's structures and on the perfect cell, with the atoms held. Those are the states that were stable in r²SCAN or might become so, and the hybrid hasn't tested any other charge. The valence-band top is the perfect cell's highest level, moved by r²SCAN's step from its k-point to the true top, and the gap of 1.3 eV is HSE06's by our DFT code.", "As the Fermi level rises through the gap, the defect's charge goes from +1 to 0. (+1/0) is shallow: no deeper state of its electron was found, and a hydrogen-like model with a calculated band mass of 0.33 free-electron masses binds it by roughly 0.013 eV. No negative state was found to be stable in the gap.", "Counting from the valence-band top, the study from r²SCAN's energies, in the same gap, has (+1/0) shallow, about 0.013 eV from the conduction-band bottom by a hydrogen-like model.", "At a charge of +1, it has 2 Ge at 2.35 Å, where P had 2 Ge at 2.32 Å.", "In HSE06 some of the charge is in a band at a charge of 0, so that state is left out.", "At a charge of −1 the extra electrons spread widely from each of the search's usual starting structures that settled in PBEsol, whose conduction band lies too low. So three distorted starting structures were relaxed again at a k-point where that band lies 0.40 eV higher. The lowest structure that kept those electrons localised gave no such state back at the usual k-point, with its atoms held. A DX centre isn't ruled out.", "These further numbers aren't settled. A state at a charge of 0 isn't counted, since some of the charge is in a band. If it is counted, then by HSE06's own states, at +1 and 0, (+1/0) lies 0.12 eV below the conduction-band bottom. The energy of so spread an electron depends on the cell. At its one k-point, the perfect crystal's lowest empty level lies 0.10 eV above the conduction-band bottom, and the electron gains up to 0.09 eV by exchange with itself.", "The remaining notes are on the crystal's structure and ground state.", "At its size, the gap in r²SCAN is typically 20 to 40% too narrow, by our tests, and can be under half the real one."]}, "run_times": {"this_property": ["Our DFT code, r²SCAN single point (20 atoms, 3×3×3 k-mesh): 14 s on 4 vCPUs (AMD EPYC).", "Our DFT code, HSE06 single point with band energies (20 atoms, 32 k-points, bands at 2 k-points): 2.1 min on 32 vCPUs (AMD EPYC).", "Our DFT code, r²SCAN single point with band energies (20 atoms, 54 k-points, bands at 4 k-points): 35 s on 4 vCPUs (AMD EPYC).", "Our DFT code, r²SCAN DFPT Γ-point phonons, permittivity and Born charges with their ground state (20 atoms, 48 k-points, 192-point k-mesh for the density and further k-points of its own for the field's response): 12 min on 4 vCPUs (Intel Xeon 6975P-C).", "pydefect, finite-size charge corrections, 13 runs: 2 to 4 s each on 4 vCPUs (Intel Xeon), summing to 34 s.", "Its runs, timed or not, include those on the perfect crystal, and the semilocal search for the defect's structures."]}}